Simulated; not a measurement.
{"formula": "Hf2Ti2C3", "space_group": "C2/m", "property": "pair of antisites", "of": {"defect": "Hf and Ti on each other's sites", "charge": 0}, "method": {"name": "r²SCAN supercell, relaxed in a fixed cell", "program": "dft", "known_error": "It wasn't checked against measurement; in our tests larger cells changed it by up to 0.52 eV, and may change it by more where the two atoms aren't neighbours or leave their sites."}, "notes": ["Two nearby atoms of unlike elements, from among Hf and Ti, were exchanged in a supercell of 63 atoms that repeats every 9.7 Å, and all atoms were relaxed in the fixed cell.", "The values leave out spin–orbit coupling."], "values": {"energy_to_exchange_two_nearby_atoms_eV": 0.5}, "structure": {"cell": {"a": 10.714, "b": 3.222, "c": 5.432, "beta": 103.6}, "sites": [["Hf", "4i", 0.3805, 0, 0.1331], ["Ti", "4i", 0.1422, 0, 0.3557], ["C", "2a", 0, 0, 0], ["C", "4i", 0.2496, 0, 0.7401]], "relaxed_in": "r²SCAN", "starting_structure": "a calculated one from the Alexandria database"}, "ground_state": {"method": "r²SCAN", "program": "dft", "energy_above_hull_meV_per_atom": 13, "magnetic_order": "none"}, "notes_on_the_results": {"notes": ["The cheapest pair is Hf–Ti (3.21 Å), whose exchange takes 0.50 eV.", "The mean distance to the atoms that were nearest to each site goes from 2.30 to 2.24 Å with Ti on Hf's site (5 C, which end at 2.13 to 2.31 Å) and from 2.13 to 2.22 Å with Hf on Ti's site (4 C).", "A learned potential (PET-OMat) gave DFT its first guesses, and found no other low minimum by pushing the atoms around this pair, leaving aside any in which it goes back. Also relaxed: Hf–Ti (3.27 Å), at the same energy; Hf–Ti (3.07 Å), 0.07 eV higher."]}, "run_times": {"this_property": ["The learned potential PET-OMat, relaxations of a supercell with an antisite pair (63 atoms, 3 defect positions): 18 s on 16 vCPUs (AMD EPYC).", "r²SCAN relaxation in a fixed cell, 4 runs (63 atoms, 3×3×3 k-mesh, 4 steps): 94 s to 2.5 min each on 16 vCPUs (Intel Xeon), summing to 8.6 min.", "r²SCAN single point, 10 runs: from 71 s (7 atoms, 1,620 k-points) to 9.4 min (63 atoms, 180 k-points) on 16 vCPUs, summing to 45 min.", "r²SCAN single point (7 atoms, 243 k-points): 14 s on 4 vCPUs (Intel Xeon).", "Together these used 14 vCPU-hours.", "Its runs, timed or not, include those on the perfect crystal."]}}